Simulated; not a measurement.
{"formula": "SrCo(AsO4)(OH)", "space_group": "P2_12_12_1", "property": "effective masses", "method": {"name": "r²SCAN+U without spin–orbit coupling or phonons, as the bare bands' conductivity masses, averaged over each edge's carriers at 300 K", "program": "The DFT code and BoltzTraP2 26.3.1"}, "notes": ["A carrier's mass is the harmonic mean over directions.", "The distance to the next band is the least at one k-point, among the states within 0.1 eV of the edge.", "The moments are held in their order, which a real crystal may have lost at 300 K. Another order, even of nearly the same energy, can halve or double a heavy mass.", "Values are capped at 50 mₑ. A heavier mass is only rough, and the interpolation's noise can make it far too light.", "These masses can depend strongly on the U, and with the same U two codes differed by a quarter in one of our tests. Real carriers in such a crystal may hop as small polarons, which are left out.", "Coordinates of k are in the reciprocal axes of the conventional cell.", "The remaining notes are on the crystal's structure and ground state.", "In our tests on oxides, the gap in r²SCAN with a U missed measured ones by 0.5 eV on average, and was about as often too wide as too narrow.", "r²SCAN+U can choose the wrong magnetic order, or give one to a crystal that really has none."], "caution": "Some of these results are doubtful; see the notes after them.", "structure": {"cell": {"a": 6.054, "b": 7.617, "c": 9.223}, "sites": [["Sr", "4a", 0.0264, 0.1358, 0.1675], ["Co", "4a", 0.2434, 0.2582, 0.5062], ["H", "4a", 0.0102, 0.9946, 0.4889], ["As", "4a", 0.0131, 0.6168, 0.6867], ["O", "4a", 0.0033, 0.104, 0.4344], ["O", "4a", 0.0088, 0.9408, 0.9284], ["O", "4a", 0.0673, 0.7876, 0.5751], ["O", "4a", 0.2293, 0.1414, 0.7224], ["O", "4a", 0.2377, 0.6053, 0.797]], "relaxed_in": "r²SCAN+U (U = 2.3 eV on Co)", "starting_structure": "a calculated one from the Materials Project"}, "values": {"electron_mass_mₑ": 0.48, "electron_masses_by_direction_mₑ": {"along a": 0.48, "along c": 0.48, "along b": 0.5}, "electron_density_of_states_mass_mₑ": 0.48, "effective_density_of_conduction_states_at_300_K_per_cm3": 8.3e+18, "conduction_bottom_at": "Γ", "distance_to_the_next_conduction_band_of_its_spin_eV": 0.3, "hole_mass_mₑ": 6.8, "hole_masses_by_direction_mₑ": {"along a": 2.4, "along c": "over 50", "along b": "over 50"}, "hole_density_of_states_mass_mₑ": 16, "effective_density_of_valence_states_at_300_K_per_cm3": 1.6e+21, "valence_top_at": "zone-boundary point k = (0, 0, 0.5)", "distance_to_the_next_valence_band_of_its_spin_eV": 0.0}, "ground_state": {"method": "r²SCAN+U", "program": "dft", "energy_above_hull_meV_per_atom": 0, "magnetic_order": "antiferromagnetic"}, "notes_on_the_results": {"notes": ["The valence band comes within 0.02 eV of its top at Γ too.", "Holes, whose edge lies at the zone-boundary point k = (0, 0, 0.5): 2.35 mₑ along a, 84 along c and 250 along b, with a harmonic mean of 6.79. Their band comes within 0.02 eV of that edge at Γ, where the gap counts as direct. Their density-of-states mass, with all bands and valleys, is 15.7 mₑ. Two bands of one spin meet at the edge, to within 5 meV."], "on_the_method": {"known_error": "We have no test on magnets or on bands as narrow as its holes', whose masses depend strongly on the functional and the U, and whose real carriers often hop as small polarons."}}, "run_times": {"this_property": ["r²SCAN+U single point with band energies, 7 runs (36 atoms, 96 k-points, spin-polarised): from 60 s (bands at 1 k-point) to 7.0 min (bands at 320 k-points) on 16 vCPUs (AMD EPYC), summing to 26 min.", "BoltzTraP2, band interpolation and Boltzmann transport (36 atoms, 18 bands, 587 irreducible k-points): 31 s on 4 vCPUs (AMD EPYC).", "Together these used 7.0 vCPU-hours."]}}